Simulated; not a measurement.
{"formula": "Ba2MgC6O6N6", "space_group": "R-3", "property": "point defect", "of": {"defect": "S on N's site"}, "method": {"name": "HSE06 supercell at one k-point, with the atoms held where r²SCAN left them after a search in PBEsol, and corrected for its size", "program": "VASP 6.6.1, with our DFT code for the band gap and the permittivities, and pydefect 0.10.1 for the correction"}, "notes": ["Charges from +1 to −3 were calculated, in a supercell of 84 atoms whose images lie 9.9 Å apart. There, at one mean-value k-point, away from Γ, VASP relaxed 19 defect structures with PBEsol, and then, with r²SCAN, the best at each charge that the defect held. A relaxation stops, often at its first step in the second functional, once it is predicted to gain under 4 meV more in the first or 8 meV in the second, and that gain is counted. One that runs out of steps may have up to 50 meV left. The size correction (after Kumagai and Oba) uses a static permittivity of 6.9 to 8.7 by axis.", "Only the nearest neighbours are listed, so longer bonds may be left out.", "The remaining notes are on the crystal's structure and ground state.", "The gap in r²SCAN is typically 20 to 30% too narrow, by our tests."], "caution": "Some of these results are doubtful; see the notes after them.", "values": {"host_band_gap_eV": 5.69, "stable_charges": [1, 0, -1], "transition_levels": [{"charges": "+1/0", "above_valence_band_eV": 4.08, "below_conduction_band_eV": 1.62}, {"charges": "0/-1", "above_valence_band_eV": 4.98, "below_conduction_band_eV": 0.72}]}, "structure": {"cell": {"a": 6.986, "c": 16.975}, "sites": [["Ba", "6c", 0, 0, 0.216], ["Mg", "3a", 0, 0, 0], ["C", "18f", 0.0583, 0.2121, 0.5896], ["O", "18f", 0.0265, 0.7772, 0.0778], ["N", "18f", 0.0595, 0.219, 0.4101]], "relaxed_in": "r²SCAN", "starting_structure": "a measured one from the Crystallography Open Database"}, "ground_state": {"method": "r²SCAN", "program": "our DFT code", "energy_above_hull_meV_per_atom": 2, "magnetic_order": "none"}, "notes_on_the_results": {"notes": ["VASP then ran HSE06 on four of the defect's structures and on the perfect cell, with the atoms held. Those are the states that were stable in r²SCAN or might become so, and the hybrid hasn't tested any other charge. The valence-band top is the perfect cell's highest level, moved by r²SCAN's step from its k-point to the true top, and the gap of 5.7 eV is HSE06's by our DFT code.", "As the Fermi level rises through the gap, the defect's charge goes from +1 to 0, then −1. (+1/0) lies 4.08 eV above the valence-band top and 1.62 eV below the conduction-band bottom. (0/−1) lies 4.98 eV above the valence-band top and 0.72 eV below the conduction-band bottom.", "Counting from the valence-band top, the study from r²SCAN's energies, in the same gap, has (+1/0) at 3.95 eV; (0/−1) at 4.96 eV; (−1/−2) at 5.56 eV. Not all of that study's levels are settled.", "At a charge of +1, it has 2 C at 1.73 Å, where N had 2 C at 1.35 Å, and lies 0.4 Å off the site. At a charge of 0, with one unpaired electron and 59% of the atoms' spin on three C, it has 2 C at 1.76 Å, where N had 2 C at 1.35 Å, and lies 0.5 Å off the site. At a charge of −1, it has 2 C at 1.73 to 1.85 Å, where N had 2 C at 1.35 Å, and lies 0.4 Å off the site.", "HSE06 often makes so wide a gap too narrow, by a few tenths of an eV or, in the widest, by over 2 eV, so levels may lie further from one edge or both than is given, and one just inside the true gap may be missed."], "on_the_method": {"known_error": "Twenty donors' levels were 0.13 eV from measured ones on average, but the eight deeper than 0.1 eV were 0.3 off and the worst 1.2."}}, "run_times": {"this_property": ["Our DFT code, r²SCAN single point (21 atoms, 50 k-points): 9 s on 4 vCPUs (AMD EPYC).", "Our DFT code, HSE06 single point with band energies (21 atoms, 3×3×3 k-mesh, bands at 2 k-points): 35 s on 16 vCPUs (AMD EPYC).", "Our DFT code, r²SCAN single point with band energies (21 atoms, 98 k-points, bands at 4 k-points): 12 s on 4 vCPUs (AMD EPYC).", "Our DFT code, r²SCAN DFPT Γ-point phonons, permittivity and Born charges with their ground state (21 atoms, 50 k-points, further k-points of its own for the field's response): 28 s on 16 vCPUs (AMD EPYC).", "pydefect, finite-size charge corrections, 23 runs: 2 to 3 s each on 4 vCPUs, summing to 57 s.", "Its runs, timed or not, include those on the perfect crystal, and the semilocal search for the defect's structures."]}}